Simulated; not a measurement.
{"material": "ZrSSe (S–Zr–Se from the bottom) on ZrS₂, parallel", "series": ["One layer on ZrS₂, parallel, on a common lattice: the upper layer changes", "ZrSSe (S–Zr–Se from the bottom) on one layer, parallel, on a common lattice: the lower layer changes"], "method": "Plane-wave PAW DFT in VASP, with static nuclei and a dipole correction, for a free-standing stack. It's relaxed in r²SCAN+rVV10 at 380 eV and 12×12 k-points, and again in each of rev-vdW-DF2, optB86b-vdW and LDA, on that method's own lattice. The layers are strained to one lattice, at which their tensions cancel, so there is no moiré. HSE06-D3(BJ) gives single points on the r²SCAN+rVV10 structures, at 350 eV and 9×9 k-points. Levels are generalised Kohn–Sham ones, on the mesh and the lines of symmetry, or for HSE06 on its mesh and at the main method's edges and valleys. Spin–orbit coupling is left out unless it's named, and starts with spin were tried in r²SCAN+rVV10. Each layer's type of structure is assumed, and it may never have been made in that form. The whole upper layer is shifted along the cell's long diagonal, and at each shift only its mean place in the plane is held. Each stacking keeps its symmetry, which in the hollows is threefold. Barriers and stresses are read from a Fourier series through those energies and slopes. Real bilayers switch by moving their walls, so the barrier gives no coercive field. The FFT grids are set by hand, so that compared runs share them, and VASP warns wherever one is under its accurate size.", "definitions": "In the eclipsed stacking the facing anions lie over each other, and the hollow ones are a third and two thirds of the cell's long diagonal from it. A stacking's letters are its planes' sites from the bottom, with capitals for the anions and a space between layers. Two layers are parallel if the sites run the same way from the first plane of each to its second. The binding energy is against the layers alone on the same lattice, per area of one interface, and a spacing is between the facing planes of atoms. The potential's step is the electrostatic potential in the vacuum above less that below, and so is positive where the dipole points up. An electron's vacuum level is that much higher below than above. The polarisation is the dipole per area, which is ε₀ times the step. The moved electrons are those that cross the middle of a gap as the layers are put together.", "known_errors": ["Against measurements, r²SCAN+rVV10's mean absolute error, as a share of their mean, is 16% for the steps of BN's and four dichalcogenides' parallel stacks of 2 to 6 layers (chiefly Wang et al., arXiv:2108.07659, and Cao et al., arXiv:2407.20303; 14 values, mostly too low; 18% in changes between like cases, with 13 of 16 the right way; mark met); 2.8% for a BN bilayer's steps up to 1.7 GPa (arXiv:2609.30491; 5 values, mostly too high; 13% in changes between like cases, with 10 of 10 the right way; mark met); 6% for the splittings at K between the layers of WSe₂ (2 values; 36% in changes between like cases, with 1 of 1 the right way; mark met); 7% for bilayers' shear modes (10 values, mostly too low; 29% in changes between like cases, with 4 of 4 the right way; mark met); 6% for their breathing modes (7 values, mostly too low; 48% in changes between like cases, with 5 of 5 the right way; mark met); 51% for a shear wall's width in WS₂ (Weston et al., arXiv:1911.12664, who don't define it; 1 value, too high; mark missed); 0.3% for hexagonal layers' lattice constants, against their bulk crystals' (11 values, mostly too high; 2.2% in changes between like cases, with 53 of 53 the right way; mark met); 1.6% for the distances between layers' middles, against their bulk crystals' (13 values, mostly too high; 3.4% in changes between like cases, with 67 of 67 the right way; mark met). The marks are our own, and were set beforehand.", "Barriers and binding energies weren't checked against measurements. In an early sample of these bilayers, the bridge's energy differs from the RPA's by 6% (40 cases, and 30% at worst) in r²SCAN+rVV10, and by 77% (40 cases, mostly above, and 124% at worst) in HSE06-D3(BJ). Neither the RPA nor HSE06-D3(BJ) has its own spacings, on which that energy depends steeply.", "The LDA has no long-range dispersion. Its binding energies in an early sample of bilayers differ from r²SCAN+rVV10's by 34% (144 cases, mostly below, and 50% at worst).", "In an early sample, Quantum ESPRESSO differs from VASP by 7% (47 cases, mostly below, and at worst −9.9 against +1.9 mV) in the step, and 11% (56 cases, mostly below, and 18% at worst) in the bridge's energy. Each such percentage is the sum of the differences' sizes over the sum of the values'. A later case can differ by more than the sample's worst.", "A Janus layer's own step differs between the codes through Quantum ESPRESSO's potentials, which were made for PBE. In one MoSSe layer its step is 11% under VASP's with PseudoDojo's and 5% over with SG15's, while harder potentials move VASP's by under 2%.", "Band edges and gaps weren't checked against measurements. These methods' gaps, HSE06's included, are usually under a free layer's quasiparticle gap."], "layers_from_the_bottom": [{"layer": "ZrS₂", "structure": "octahedral (T)", "r²SCAN+rVV10": {"own_lattice_constant_A": 3.677, "strain_percent": 0.74, "size_of_its_own_step_V": 0.0}}, {"layer": "ZrSSe (S–Zr–Se from the bottom)", "structure": "octahedral (T)", "r²SCAN+rVV10": {"own_lattice_constant_A": 3.733, "strain_percent": -0.78, "size_of_its_own_step_V": 0.057}}], "symmetry": "The two hollow stackings aren't related by symmetry, so they can differ in energy, and their dipoles needn't be opposite.", "lattice_constant_A": {"r²SCAN+rVV10": 3.704, "rev-vdW-DF2": 3.685, "optB86b-vdW": 3.68, "LDA": 3.631}, "binding_energy_in_the_lower_hollow_meV_per_A2": {"r²SCAN+rVV10": 16.9, "LDA": 12.68}, "stackings": {"first hollow": {"sites": "AbC AbC", "spacing_A": {"r²SCAN+rVV10": 3.005, "rev-vdW-DF2": 2.914, "optB86b-vdW": 2.922, "LDA": 2.766}, "potential's_step_mV": {"r²SCAN+rVV10": -48.0, "rev-vdW-DF2": -15.5, "optB86b-vdW": -8.7, "LDA": -38.9, "HSE06-D3(BJ)": -41.6}, "upward_force_left_on_the_upper_layer_eV_per_A_per_cell": {"HSE06-D3(BJ)": -0.115}, "electrons_moved_up_1e12_per_cm2": {"r²SCAN+rVV10": [-0.23]}, "shear_mode_of_rigid_layers_per_cm": {"r²SCAN+rVV10": 18.8, "rev-vdW-DF2": 19.7, "optB86b-vdW": 19.6, "LDA": 20.8}, "breathing_mode_of_rigid_layers_per_cm": {"r²SCAN+rVV10": 37.6, "rev-vdW-DF2": 39.6, "optB86b-vdW": 39.0, "LDA": 43.4}, "gap_eV": {"r²SCAN+rVV10": 0.879, "rev-vdW-DF2": 0.455, "optB86b-vdW": 0.449, "LDA": 0.286, "HSE06": 1.293}, "valence_and_conduction_edges_against_the_vacuum_above_eV": {"r²SCAN+rVV10": [-6.199, -5.32], "rev-vdW-DF2": [-5.953, -5.498], "optB86b-vdW": [-5.906, -5.457], "LDA": [-5.885, -5.599], "HSE06": [-6.413, -5.12]}, "their_places": {"r²SCAN+rVV10": ["Γ, with 0% and 100% on the layers from the bottom", "M, with 78% and 22% on the layers from the bottom"], "rev-vdW-DF2 with spin–orbit coupling": ["Γ, with 0% and 100% on the layers from the bottom", "M, with 77% and 23% on the layers from the bottom"], "HSE06": ["Γ, with 0% and 100% on the layers from the bottom", "M, with 72% and 28% on the layers from the bottom"]}}, "second hollow": {"sites": "AbC BcA", "energy_over_the_first_hollow_meV_per_cell": {"r²SCAN+rVV10": 21.61, "optB86b-vdW": 27.73, "LDA": 39.76, "HSE06-D3(BJ)": 32.28}, "spacing_A": {"r²SCAN+rVV10": 3.13, "rev-vdW-DF2": 3.064, "optB86b-vdW": 3.07, "LDA": 2.955}, "potential's_step_mV": {"r²SCAN+rVV10": -54.3, "rev-vdW-DF2": -22.3, "optB86b-vdW": -15.0, "LDA": -47.0, "HSE06-D3(BJ)": -47.9}, "upward_force_left_on_the_upper_layer_eV_per_A_per_cell": {"HSE06-D3(BJ)": -0.108}, "electrons_moved_up_1e12_per_cm2": {"r²SCAN+rVV10": [-0.09]}, "shear_mode_of_rigid_layers_per_cm": {"r²SCAN+rVV10": 12.2, "rev-vdW-DF2": 11.0, "optB86b-vdW": 11.2, "LDA": 7.8}, "breathing_mode_of_rigid_layers_per_cm": {"r²SCAN+rVV10": 35.3, "rev-vdW-DF2": 36.1, "optB86b-vdW": 35.9, "LDA": 36.4}, "gap_eV": {"r²SCAN+rVV10": 0.789, "LDA": 0.166, "HSE06": 1.191}, "valence_and_conduction_edges_against_the_vacuum_above_eV": {"r²SCAN+rVV10": [-6.193, -5.404], "LDA": [-5.873, -5.707], "HSE06": [-6.408, -5.217]}, "their_places": {"r²SCAN+rVV10": ["Γ, with 0% and 100% on the layers from the bottom", "M, with 62% and 38% on the layers from the bottom"], "rev-vdW-DF2 with spin–orbit coupling": ["Γ, with 0% and 100% on the layers from the bottom", "M, with 63% and 37% on the layers from the bottom"], "HSE06": ["Γ, with 0% and 100% on the layers from the bottom", "M, with 59% and 41% on the layers from the bottom"]}}, "bridge": {"sites": "midway between the hollows", "energy_over_the_first_hollow_meV_per_cell": {"r²SCAN+rVV10": 23.51, "LDA": 31.98, "HSE06-D3(BJ)": 35.83}, "spacing_A": {"r²SCAN+rVV10": 3.149, "LDA": 2.937}, "potential's_step_mV": {"r²SCAN+rVV10": -50.6, "LDA": -41.8, "HSE06-D3(BJ)": -44.3}, "upward_force_left_on_the_upper_layer_eV_per_A_per_cell": {"HSE06-D3(BJ)": -0.107}}, "eclipsed": {"sites": "AbC CaB", "energy_over_the_first_hollow_meV_per_cell": {"r²SCAN+rVV10": 74.09, "optB86b-vdW": 75.83, "LDA": 67.74, "HSE06-D3(BJ)": 116.49}, "spacing_A": {"r²SCAN+rVV10": 3.56, "rev-vdW-DF2": 3.445, "optB86b-vdW": 3.449, "LDA": 3.297}, "potential's_step_mV": {"r²SCAN+rVV10": -51.7, "rev-vdW-DF2": -20.2, "optB86b-vdW": -13.7, "LDA": -45.7, "HSE06-D3(BJ)": -45.1}, "upward_force_left_on_the_upper_layer_eV_per_A_per_cell": {"HSE06-D3(BJ)": -0.094}}}, "sliding_between_the_hollows": {"change_in_the_step_from_the_first_to_the_second_mV": {"r²SCAN+rVV10": -6.3, "rev-vdW-DF2": -6.9, "optB86b-vdW": -6.3, "LDA": -8.1, "HSE06-D3(BJ)": -6.3}, "half_the_change_in_polarisation_pC_per_m": {"r²SCAN+rVV10": 0.028, "rev-vdW-DF2": 0.03, "optB86b-vdW": 0.028, "LDA": 0.036, "HSE06-D3(BJ)": 0.028}, "methods_agree_on_that_change's_sign": "yes", "methods_agree_on_the_lower_hollow": "yes", "barrier_from_the_lower_hollow_meV_per_cell": {"r²SCAN+rVV10": 25.58, "LDA": 40.2}, "barrier_from_the_lower_hollow_meV_per_A2": {"r²SCAN+rVV10": 2.153, "LDA": 3.52}, "barrier_from_the_higher_hollow_meV_per_cell": {"r²SCAN+rVV10": 3.97, "LDA": 0.43}, "largest_shear_stress_out_of_the_lower_hollow_MPa": {"r²SCAN+rVV10": 410.0, "optB86b-vdW": 465.0, "LDA": 566.0}}, "r²SCAN+rVV10_along_the_long_diagonal": {"shift_from_the_eclipsed_stacking_A": [0.0, 1.069, 2.139, 2.673, 3.208, 3.742, 4.277, 5.346], "energy_meV_per_cell": [74.09, 47.13, 0.0, 10.95, 23.51, 24.91, 21.61, 50.81], "spacing_A": [3.56, 3.328, 3.005, 3.069, 3.149, 3.16, 3.13, 3.356], "potential's_step_mV": [-51.7, -49.8, -48.0, -48.6, -50.6, -52.7, -54.3, -50.6]}, "r²SCAN+rVV10_structure_in_the_first_hollow": {"cell_A": [[3.2078, -1.852, 0.0], [3.2078, 1.852, 0.0], [0.0, 0.0, 24.0]], "fractional_positions": {"S": "0.0000 0.0000 0.3146; 0.6667 0.6667 0.4338; 0.0000 0.0000 0.5590", "Zr": "0.3333 0.3333 0.3741; 0.3333 0.3333 0.6174", "Se": "0.6667 0.6667 0.6854"}}, "run_times": ["r²SCAN+rVV10 relaxation in VASP, 15 runs (3 to 6 atoms): 49 to 413 s each on 8 vCPUs (AMD EPYC, Intel Xeon).", "r²SCAN+rVV10 relaxation in VASP, 6 runs (6 atoms): 354 to 455 s each on 16 vCPUs (AMD EPYC, Intel Xeon).", "r²SCAN+rVV10 single point and bands in VASP, 2 runs (6 atoms): 230 to 461 s each on 16 vCPUs (AMD EPYC).", "r²SCAN+rVV10 single points in VASP, 2 runs (6 atoms): 543 to 547 s each on 8 vCPUs (Intel Xeon).", "rev-vdW-DF2 relaxation in VASP, 18 runs (3 to 6 atoms): 29 to 581 s each on 8 vCPUs (AMD EPYC, Intel Xeon).", "rev-vdW-DF2 single point and bands in VASP, 2 runs (6 atoms): 124 to 182 s each on 8 vCPUs (AMD EPYC).", "rev-vdW-DF2 single point and bands with spin–orbit coupling in VASP, 2 runs (6 atoms): 456 to 461 s each on 16 vCPUs (AMD EPYC, Intel Xeon).", "rev-vdW-DF2 single points in VASP, 2 runs (6 atoms): 185 to 387 s each on 8 vCPUs (AMD EPYC).", "optB86b-vdW relaxation in VASP, 18 runs (3 to 6 atoms): 23 to 341 s each on 8 vCPUs (AMD EPYC, Intel Xeon).", "optB86b-vdW single point and bands in VASP, 2 runs (6 atoms): 100 to 127 s each on 8 vCPUs (AMD EPYC).", "optB86b-vdW single points in VASP, 2 runs (6 atoms): 233 to 312 s each on 8 vCPUs (AMD EPYC).", "LDA relaxation in VASP, 18 runs (3 to 6 atoms): 13 to 693 s each on 8 vCPUs (AMD EPYC, Intel Xeon).", "LDA single point and bands in VASP, 2 runs (6 atoms): 142 to 155 s each on 8 vCPUs (AMD EPYC).", "LDA single points in VASP, 2 runs (6 atoms): 169 to 197 s each on 8 vCPUs (AMD EPYC).", "HSE06-D3(BJ) single point in VASP, 4 runs (6 atoms): 1,034 to 1,807 s each on 32 vCPUs (AMD EPYC).", "r²SCAN+rVV10 single points with spin in VASP, 2 runs (6 atoms): 427 to 503 s each on 8 vCPUs (AMD EPYC).", "r²SCAN+rVV10 single points of the layers, together and alone, in VASP, 2 runs (6 atoms): 190 to 260 s each on 8 vCPUs (AMD EPYC, Intel Xeon)."]}